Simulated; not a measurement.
{"formula": "Cs2Li14Pb3O14", "space_group": "Immm", "property": "Seebeck coefficient against doping and temperature", "of": {"carriers": "holes"}, "method": {"name": "Boltzmann equation at a constant relaxation time, on r²SCAN's bands with spin–orbit coupling", "program": "The DFT code and BoltzTraP2 26.3.1", "known_error": "In our only tests with gaps over 1 eV in r²SCAN, on three oxides and TiCoSb, whose gaps reach 2.2 eV, it fell short of all 14 measured coefficients, typically by a third."}, "notes": ["BoltzTraP2 interpolated the bands from 94 k-points that symmetry leaves distinct, and misses further points near the edges by about 4 meV.", "Each mass is that of one parabolic band with as many holes and the same conductivity or Seebeck coefficient.", "The values without an axis are for grains of all orientations side by side.", "While one sign of carrier conducts, the coefficient depends on how the relaxation time changes with energy, and not on its length. The second set of values has scattering in proportion to the density of states, which in doped crystals missed measurements by more, nearly always falling short, and sometimes had the wrong sign.", "Doping only moves the Fermi level in the static crystal's bands, which is crude at 10²¹ per cm³. Phonon drag and polarons are left out, and whether the crystal can be so doped or so heated isn't calculated.", "The remaining notes are on the crystal's structure and ground state.", "The gap in r²SCAN is typically 20 to 30% too narrow, by our tests."], "caution": "Some of these results are doubtful; see the notes after them.", "values": {"net_doping_per_cm3": [1e+18, 1e+19, 1e+20, 1e+21], "seebeck_coefficient_microvolt_per_K": {"300 K": [708, 510, 313, 132], "600 K": [803, 605, 407, 217], "900 K": [854, 656, 458, 263]}, "seebeck_coefficient_with_scattering_by_density_of_states_microvolt_per_K": {"300 K": [654, 456, 260, 80], "600 K": [743, 545, 347, 156], "900 K": [799, 600, 402, 208]}, "seebeck_coefficient_by_axis_microvolt_per_K": {"a": {"300 K": [715, 517, 320, 134], "600 K": [797, 599, 401, 208], "900 K": [843, 645, 447, 251]}, "b": {"300 K": [683, 484, 286, 100], "600 K": [799, 601, 404, 221], "900 K": [864, 665, 468, 275]}, "c": {"300 K": [706, 508, 316, 176], "600 K": [849, 651, 454, 266], "900 K": [898, 699, 501, 305]}}, "conductivity_over_relaxation_time_1e18_per_ohm_m_s": {"300 K": [0.0065, 0.065, 0.63, 5.2], "600 K": [0.004, 0.04, 0.4, 3.6], "900 K": [0.0029, 0.029, 0.28, 2.7]}, "conductivity_over_relaxation_time_by_axis_1e18_per_ohm_m_s": {"a": {"300 K": [0.014, 0.14, 1.4, 12], "600 K": [0.0087, 0.087, 0.86, 7.8], "900 K": [0.006, 0.06, 0.59, 5.5]}, "b": {"300 K": [0.0036, 0.036, 0.35, 2.4], "600 K": [0.0019, 0.019, 0.19, 1.7], "900 K": [0.0014, 0.014, 0.14, 1.3]}, "c": {"300 K": [0.0018, 0.017, 0.17, 1.3], "600 K": [0.0014, 0.014, 0.14, 1.3], "900 K": [0.0012, 0.012, 0.12, 1.2]}}, "fermi_level_below_the_valence_band_top_eV": {"300 K": [-0.16, -0.1, -0.04, 0.04], "600 K": [-0.38, -0.26, -0.14, -0.01], "900 K": [-0.62, -0.44, -0.26, -0.08]}, "conductivity_mass_in_electron_masses": {"300 K": [4.3, 4.4, 4.5, 5.4], "600 K": [7.0, 7.0, 7.1, 7.8], "900 K": [9.8, 9.8, 9.9, 11]}, "seebeck_mass_in_electron_masses": {"300 K": [5.3, 5.3, 5.3, 5.1], "600 K": [5.5, 5.5, 5.5, 5.5], "900 K": [5.4, 5.4, 5.4, 5.4]}, "highest_power_factor_over_relaxation_time_1e10_W_per_m_K2_s": {"300 K": 9.6, "600 K": 17, "900 K": 18}, "doping_at_that_power_factor_per_cm3": {"300 K": 6e+20, "600 K": 1e+21, "900 K": 1e+21}, "seebeck_coefficient_at_that_power_factor_microvolt_per_K": {"300 K": 173, "600 K": 217, "900 K": 263}, "gap_of_these_bands_eV": 2.53}, "structure": {"cell": {"a": 7.323, "b": 7.994, "c": 12.95}, "sites": [["Cs", "4e", 0.2665, 0, 0], ["Li", "4g", 0, 0.3432, 0], ["Li", "8l", 0, 0.3543, 0.2683], ["Li", "16o", 0.2273, 0.3451, 0.1352], ["Pb", "2c", 0.5, 0.5, 0], ["Pb", "4i", 0, 0, 0.2298], ["O", "4f", 0.2056, 0.5, 0], ["O", "8l", 0, 0.1847, 0.3722], ["O", "8l", 0, 0.2208, 0.1318], ["O", "8m", 0.2908, 0, 0.2506]], "relaxed_in": "r²SCAN", "starting_structure": "a calculated one from the Materials Cloud three-dimensional crystals database, as copied in the data set Massive Atomic Diversity"}, "ground_state": {"method": "r²SCAN", "program": "dft", "energy_above_hull_meV_per_atom": 0, "magnetic_order": "none"}, "notes_on_the_results": {"notes": ["The bands have a gap of 2.53 eV, against a gap of 2.51 eV without spin–orbit coupling.", "Within 0.3 eV of their top, the valence bands have maxima at the zone-boundary point k = (0.5, 0.5, 0.5) (2 valleys), at a point near k = (0.58, 0, 0.02) (2 valleys, 0.04 eV lower), at the zone-boundary point k = (0.5, 0.5, 0) (2 valleys, 0.08 eV lower), at the zone-boundary point k = (0.5, 0, 0.5) (2 valleys, shared by 2 bands, 0.14 eV lower) and further off at other points. Here k is in the reciprocal axes of the conventional cell. Valleys with a barrier of under 15 meV between them count as one.", "The highest power factor is sought among the dopings of 10¹⁷ to 10²¹ per cm³ that give the coefficient the carriers' own sign, and leave the Fermi level within 0.5 eV of the gap. At 600 and 900 K it is still rising at one of those limits."]}, "run_times": {"this_property": ["r²SCAN+SOC single point with band energies, 3 runs (33 atoms, 32 k-points): from 25 s (bands at 27 k-points) to 83 s (bands at 89 k-points) on 16 vCPUs, summing to 2.7 min.", "BoltzTraP2, band interpolation and Boltzmann transport (33 atoms, 25 bands, 94 irreducible k-points): 10 s on 4 vCPUs (AMD EPYC).", "BoltzTraP2, band interpolation and search for valleys (33 atoms, 25 bands, 94 irreducible k-points): 4 s on 4 vCPUs (AMD EPYC).", "Together these used 45 vCPU-minutes."]}}